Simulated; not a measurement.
{"formula": "NaZnPO4", "space_group": "P2_1/c", "property": "point defect", "of": {"defect": "Na vacancy"}, "method": {"name": "HSE06 supercell at one k-point, with the atoms held where r²SCAN left them after a search in PBEsol, and corrected for its size", "program": "VASP 6.6.1, with our DFT code for the band gap and the permittivities, and pydefect 0.10.1 for the correction", "known_error": "This sort of defect wasn't checked systematically, but donors' levels deeper than 0.1 eV were 0.3 eV from measured ones on average, and anion vacancies' 0.5 eV; it binds localised holes less deeply than our study in r²SCAN, by up to 2 eV in the widest gaps."}, "notes": ["Charges from +3 to −1 were calculated, in a supercell of 112 atoms whose images lie 12.4 Å apart. There, at one mean-value k-point, away from Γ, VASP relaxed 14 defect structures with PBEsol, and then, with r²SCAN, the best at each charge that the defect held. A relaxation stops, often at its first step in the second functional, once it is predicted to gain under 4 meV more in the first or 8 meV in the second, and that gain is counted. One that runs out of steps may have up to 50 meV left. The size correction (after Kumagai and Oba) uses a static permittivity of 4.7 to 5.8 by axis.", "The remaining notes are on the crystal's structure and ground state.", "The gap in r²SCAN is typically 20 to 30% too narrow, by our tests."], "caution": "Some of these results are doubtful; see the notes after them.", "structure": {"cell": {"a": 5.201, "b": 9.957, "c": 8.991, "beta": 124.95}, "sites": [["Na", "4e", 0.2007, 0.1164, 0.4841], ["Zn", "4e", 0.3019, 0.6699, 0.5068], ["P", "4e", 0.4202, 0.0983, 0.2195], ["O", "4e", 0.1126, 0.1265, 0.202], ["O", "4e", 0.3055, 0.6441, 0.087], ["O", "4e", 0.4164, 0.1745, 0.0701], ["O", "4e", 0.4724, 0.553, 0.714]], "relaxed_in": "r²SCAN", "starting_structure": "a calculated one from the Materials Project"}, "values": {"host_band_gap_eV": 5.87, "stable_charges": [0, -1], "further_charges_may_be_stable": true, "transition_levels": [{"charges": "0/-1", "above_valence_band_eV": 0.67, "below_conduction_band_eV": 5.2}]}, "ground_state": {"method": "r²SCAN", "program": "our DFT code", "energy_above_hull_meV_per_atom": 0, "magnetic_order": "none"}, "notes_on_the_results": {"notes": ["VASP then ran HSE06 on two of the defect's structures and on the perfect cell, with the atoms held. Those are the states that were stable in r²SCAN or might become so, and the hybrid hasn't tested any other charge. The valence-band top is the perfect cell's highest level, moved by r²SCAN's step from its k-point to the true top, and the gap of 5.9 eV is HSE06's by our DFT code.", "As the Fermi level rises through the gap, the defect's charge goes from 0 to −1. (0/−1) lies 0.67 eV above the valence-band top and 5.20 eV below the conduction-band bottom. No positive state was found to be stable in the gap (but no starting structure put a second hole into the first one's distortion).", "Counting from the valence-band top, the study from r²SCAN's energies, in the same gap, has (0/−1) at 1.79 eV. That study's energy at a charge of 0 isn't plain r²SCAN's, whose self-interaction tends to spread a carrier. The trapped hole's energy is taken from its orbital, as calculated in the same structure without that carrier.", "At a charge of −1, its 5 nearest O (at first 2.28 to 2.70 Å away) move about 0.1 Å outwards. At a charge of 0, with one unpaired electron and 89% of the atoms' spin on two O, its 5 nearest O (at first 2.28 to 2.70 Å away) move by up to 0.3 Å outwards.", "With self-interaction taken out, the study in r²SCAN traps a hole 1.79 eV from the valence-band top, at a charge of 0. Methods can differ by half an eV or more on such a carrier, even on one structure.", "HSE06 often makes so wide a gap too narrow, by a few tenths of an eV or, in the widest, by over 2 eV, so levels may lie further from one edge or both than is given, and one just inside the true gap may be missed.", "Another form of this crystal is 1 meV per atom lower, so this one may be unstable to a distortion that this supercell can't hold."]}, "run_times": {"this_property": ["Our DFT code, r²SCAN single point (28 atoms, 24 k-points): 13 s on 4 vCPUs (AMD EPYC).", "Our DFT code, HSE06 single point with band energies (28 atoms, 12 k-points, bands at 2 k-points): 97 s on 16 vCPUs (AMD EPYC).", "Our DFT code, r²SCAN single point with band energies (28 atoms, 72 k-points, bands at 4 k-points): 10 s on 16 vCPUs (AMD EPYC).", "Our DFT code, r²SCAN DFPT Γ-point phonons, permittivity and Born charges with their ground state (28 atoms, 24 k-points, further k-points of its own for the field's response): 45 s on 16 vCPUs (AMD EPYC).", "pydefect, finite-size charge corrections, 24 runs: 2 to 4 s each on 4 vCPUs, summing to 59 s.", "Its runs, timed or not, include those on the perfect crystal, and the semilocal search for the defect's structures."]}}